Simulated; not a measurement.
{"formula": "WMoSe4", "space_group": "P-6m2", "property": "point defect", "of": {"defect": "interstitial H"}, "method": {"name": "HSE06 supercell at one k-point, with the atoms held where r²SCAN+rVV10 left them after a search in PBEsol, and corrected for its size", "program": "VASP 6.6.1, with our DFT code for the band gap and the permittivities, and pydefect 0.10.1 for the correction", "known_error": "This sort of defect wasn't checked systematically, but donors' levels deeper than 0.1 eV were 0.3 eV from measured ones on average, and anion vacancies' 0.5 eV."}, "notes": ["Charges from +1 to −1 were calculated, in a supercell of 54 atoms whose images lie 9.9 Å apart. There, at one mean-value k-point, away from Γ, VASP relaxed 13 defect structures with PBEsol, and then, with r²SCAN+rVV10, the best at each charge that the defect held. A relaxation stops, often at its first step in the second functional, once it is predicted to gain under 4 meV more in the first or 8 meV in the second, and that gain is counted. One that runs out of steps may have up to 50 meV left. The size correction (after Kumagai and Oba) uses a static permittivity of 6.6 to 15.5 by axis.", "Only its likeliest places were calculated, so a lower one may have been missed. Only the nearest neighbours are listed, so longer bonds may be left out."], "caution": "Some of these results are doubtful; see the notes after them.", "structure": {"cell": {"a": 3.305, "c": 13.125}, "sites": [["W", "1a", 0, 0, 0], ["Mo", "1d", "1/3", "2/3", 0.5], ["Se", "2h", "1/3", "2/3", 0.1267], ["Se", "2i", "2/3", "1/3", 0.3737]], "relaxed_in": "r²SCAN+rVV10", "starting_structure": "a calculated one from the Open Quantum Materials Database"}, "values": {"host_band_gap_eV": 1.42, "stable_charges": [1, 0], "transition_levels": [{"charges": "+1/0", "above_valence_band_eV": 1.25, "below_conduction_band_eV": 0.17}]}, "ground_state": {"method": "r²SCAN+rVV10", "program": "our DFT code", "energy_above_hull_meV_per_atom": 3, "magnetic_order": "none"}, "notes_on_the_results": {"notes": ["VASP then ran HSE06 on three of the defect's structures and on the perfect cell, with the atoms held. Those are the states that were stable in r²SCAN or might become so, and the hybrid hasn't tested any other charge. The valence-band top is the perfect cell's highest level, moved by r²SCAN's step from its k-point to the true top, and the gap of 1.4 eV is HSE06's by our DFT code. These values leave out spin–orbit coupling, which narrows the ground state's gap by 0.07 eV.", "As the Fermi level rises through the gap, the defect's charge goes from +1 to 0. (+1/0) lies 1.25 eV above the valence-band top and 0.17 eV below the conduction-band bottom. No negative state was found to be stable in the gap (though the crossing (0/−1) lies only 0.02 eV inside the conduction band).", "Counting from the valence-band top, the study from r²SCAN+rVV10's energies, in the same gap, has (+1/−1) at 1.27 eV. Not all of that study's levels are settled.", "At a charge of +1, it has 3 W at 1.92 Å. At a charge of 0, with one unpaired electron and 59% of the atoms' spin on one W, it has 3 W at 1.89 to 2.12 Å.", "The remaining notes are on the crystal's structure and ground state.", "The crystal's relaxation began in space group Amm2 with 6 atoms in the primitive cell, and ended within 0.03 Å of the higher symmetry of space group P-6m2.", "At its size, the gap in r²SCAN+rVV10 is typically 20 to 40% too narrow, by our tests, and can be under half the real one."]}, "run_times": {"this_property": ["Our DFT code, r²SCAN single point, 2 runs (6 atoms): 6 s (96 k-points) and 13 s (363 k-points) on 4 vCPUs (AMD EPYC).", "Our DFT code, r²SCAN single point with band energies, 4 runs (6 atoms): from 12 s (96 k-points, bands at 131 k-points) to 16 s (96 k-points, bands at 56 k-points) on 4 vCPUs (AMD EPYC), summing to 55 s.", "Our DFT code, HSE06 single point with band energies (6 atoms, 128 k-points, bands at 4 k-points): 72 s on 16 vCPUs (AMD EPYC).", "Our DFT code, r²SCAN DFPT Γ-point phonons, permittivity and Born charges with their ground state (6 atoms, 200 k-points, further k-points of its own for the field's response): 44 s on 16 vCPUs (AMD EPYC).", "pydefect, finite-size charge corrections, 15 runs: 2 s each on 4 vCPUs, summing to 30 s.", "Its runs, timed or not, include those on the perfect crystal, and the semilocal search for the defect's structures."]}}